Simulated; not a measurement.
{"formula": "LaRhCuSn2", "space_group": "P2_1/m", "property": "Bader charges", "method": {"name": "r²SCAN, with Bader's analysis of the density", "program": "our DFT code", "known_error": "In our tests on over 100 crystals, our DFT code's and VASP's mean charges of an element differed by 0.01 e in the median, and by about 0.3 e at most, in perchlorates, where our DFT code's match a calculation with all the electrons."}, "notes": ["Sites are numbered by element in the order of the structure's list, and are given only where an element's atoms differ by 0.05 e or more.", "A Bader charge is not an oxidation state: in a salt it's usually smaller, and in an alloy it also counts how the atoms share the space.", "Our own script averages the atoms' charges, and gives any maximum of the density on a bond between two like atoms of a non-metal or metalloid to those atoms.", "Electrons between the atoms, as in an electride, count as an atom's unless the density has a maximum there.", "The values leave out spin–orbit coupling."], "values": {"mean_charges_e": {"La": 1.57, "Rh": -1.16, "Cu": -0.37, "Sn": -0.02}, "charges_of_unlike_sites_e": {"Sn1": -0.29, "Sn2": 0.25}, "mean_basin_volumes_Å3": {"La": 23.1, "Rh": 23.0, "Cu": 17.1, "Sn": 22.9}}, "structure": {"cell": {"a": 4.553, "b": 4.525, "c": 10.575, "beta": 91.04}, "sites": [["La", "2e", 0.2395, 0.25, 0.2434], ["Rh", "2e", 0.256, 0.25, 0.6283], ["Cu", "2e", 0.7909, 0.25, 1], ["Sn", "2e", 0.2789, 0.25, 0.8739], ["Sn", "2e", 0.7508, 0.25, 0.5006]], "relaxed_in": "r²SCAN", "starting_structure": "a calculated one from the Open Quantum Materials Database"}, "ground_state": {"method": "r²SCAN", "program": "our DFT code", "energy_above_hull_meV_per_atom": 9, "magnetic_order": "none"}, "run_times": {"this_property": ["Our DFT code, r²SCAN single point with Bader charges (10 atoms, 432 k-points): 19 s on 16 vCPUs (AMD EPYC)."]}}